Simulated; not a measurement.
{"formula": "MgMn3C", "space_group": "P4mm", "property": "orbital make-up of the electronic states", "method": {"name": "r²SCAN, with Löwdin's projections of the states", "program": "our DFT code", "known_error": "In our tests on 61 crystals, our DFT code and VASP agreed within 0.05 eV on a centre and 1 point on a share nine times in ten, but another choice of orbitals often changes a share by 10 to 60% of itself, and typically moves a centre by 0.1 eV, or by 0.3 for an early metal's d and 0.7 for a metal's p."}, "notes": ["Our DFT code projects the states on free atoms' orbitals, made orthogonal by Löwdin's method, and our own script averages over energy, so counts and shares are approximate.", "A shell's centre is the mean energy of the middle 80% of its filled states, over all its element's atoms, and its marks are the means around their 10% and 90% points. Its count includes its share of the bonds, so a formally empty shell has one too.", "Energies are from the Fermi level, and states are counted down to −12 eV, or −17 for C 2p. A shell may have gaps between its marks, so its centre is a mean and needn't be a level. Weight in a distant band can pull a mark far out, and the centre too.", "Densities of states are of both spins, and are converged to about 5%, except beside narrow peaks and in dips. Those at the Fermi level are averaged over about 0.1 eV, so beside a steep edge they take in its tail.", "The rest of the states lies in shells that aren't named, such as most elements' outer s, or in no orbital, as between the atoms. Most metals' empty p shells aren't projected on, so their neighbours' counts and shares take in part of that weight.", "The remaining notes are on the crystal's structure and ground state.", "r²SCAN can give a metal moments that are too large, or that the real one lacks, and can choose the wrong order.", "r²SCAN's large moments on Mn made several metals' volumes over 5% too large in our tests."], "caution": "The crystal's structure or ground state is in some doubt; see the notes after the results.", "values": {"filled_shells": {"Mn 3d": {"electrons_per_atom": 5.6, "centre_eV": -2.69, "lower_mark_eV": -4.6, "upper_mark_eV": -0.8}, "C 2p": {"electrons_per_atom": 3.8, "centre_eV": -4.32, "lower_mark_eV": -6.2, "upper_mark_eV": -1.3}}, "states_at_the_fermi_level_per_eV_per_atom": null, "mean_states_per_eV_per_atom_in_ranges_from_the_fermi_level": {"−1.5 to 0 eV": 0.6, "−0.3 to 0 eV": 0.83, "0 to 0.3 eV": 0.15, "0 to 1.5 eV": 0.56}, "shares_at_the_fermi_level_percent": {"Mn 3d": 80, "C 2p": 3, "the rest": 17}, "states_at_the_fermi_level_per_eV_per_atom_of_its_element": null}, "structure": {"cell": {"a": 4.124, "c": 3.937}, "sites": [["Mg", "1a", 0, 0, 0], ["Mn", "1b", 0.5, 0.5, 0.0162], ["Mn", "2c", 0.5, 0, 0.5068], ["C", "1b", 0.5, 0.5, 0.5224]], "relaxed_in": "r²SCAN", "starting_structure": "a calculated one from the Alexandria database"}, "ground_state": {"method": "r²SCAN", "program": "our DFT code", "energy_above_hull_meV_per_atom": 6, "magnetic_order": "antiferromagnetic", "kind_of_order_is_decided_in_this_method": false}, "notes_on_the_results": {"notes": ["No value is given for the states at the Fermi level, since the states vary too steeply with energy there for an average to describe them.", "Within 1.5 eV of the Fermi level the density of states, per eV and atom and averaged over about 0.1 eV, is highest (1.10) at +1.40 eV. Within 1.5 eV of the Fermi level it is lowest (0.15) at +0.15 eV.", "The remaining notes are on the crystal's structure and ground state.", "The crystal's relaxation began in space group Pm-3m with 5 atoms in the primitive cell, and didn't keep that symmetry.", "Against the structure on which the magnetic orders were first compared, the lowest one's relaxation strains the crystal by up to 3.0% and shifts atoms by up to 0.05 Å."]}, "run_times": {"this_property": ["Our DFT code, r²SCAN single point with density of states (10 atoms, 405 k-points, 2,304-point k-mesh for the density of states, spin-polarised): 61 s on 16 vCPUs (Intel Xeon)."]}}